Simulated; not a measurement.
{"formula": "YScW2N6", "space_group": "C2/c", "property": "Seebeck coefficient against doping and temperature", "of": {"carriers": "electrons"}, "method": {"name": "Boltzmann equation at a constant relaxation time, on r²SCAN's bands with spin–orbit coupling", "program": "The DFT code and BoltzTraP2 26.3.1", "known_error": "In our only tests with gaps over 1 eV in r²SCAN, on three oxides and TiCoSb, whose gaps reach 2.2 eV, it fell short of all 14 measured coefficients, typically by a third."}, "notes": ["BoltzTraP2 interpolated the bands from 282 k-points that symmetry leaves distinct, and misses further points near the edges by about 1 meV.", "Each mass is that of one parabolic band with as many electrons and the same conductivity or Seebeck coefficient.", "The values without an axis are for grains of all orientations side by side. In so low a symmetry the axes are the conductivity's principal ones, which are found anew at each doping and temperature.", "While one sign of carrier conducts, the coefficient depends on how the relaxation time changes with energy, and not on its length. The second set of values has scattering in proportion to the density of states, which in doped crystals missed measurements by more, nearly always falling short, and sometimes had the wrong sign.", "The highest power factor is sought among the dopings of 10¹⁷ to 10²¹ per cm³ that give the coefficient the carriers' own sign, and leave the Fermi level within 0.5 eV of the gap.", "Doping only moves the Fermi level in the static crystal's bands, which is crude at 10²¹ per cm³. Phonon drag and polarons are left out, and whether the crystal can be so doped or so heated isn't calculated.", "The remaining notes are on the crystal's structure and ground state.", "The gap in r²SCAN is typically 20 to 30% too narrow, by our tests."], "structure": {"cell": {"a": 11.277, "b": 9.448, "c": 6.204, "beta": 114.81}, "sites": [["Y", "4e", 0, 0.0959, 0.25], ["Sc", "4e", 0, 0.7289, 0.25], ["W", "8f", 0.2064, 0.4146, 0.187], ["N", "8f", 0.1131, 0.1084, 0.6708], ["N", "8f", 0.1223, 0.2504, 0.1483], ["N", "8f", 0.145, 0.462, 0.8657]], "relaxed_in": "r²SCAN", "starting_structure": "a calculated one from the Alexandria database"}, "values": {"net_doping_per_cm3": [1e+18, 1e+19, 1e+20, 1e+21], "seebeck_coefficient_microvolt_per_K": {"300 K": [-588, -390, -198, -56], "600 K": [-671, -473, -277, -105], "900 K": [-722, -523, -327, -142]}, "seebeck_coefficient_with_scattering_by_density_of_states_microvolt_per_K": {"300 K": [-544, -347, -160, -2], "600 K": [-618, -420, -224, -42], "900 K": [-665, -467, -269, -82]}, "seebeck_coefficient_by_axis_microvolt_per_K": {"best conducting": {"300 K": [-586, -388, -195, -51], "600 K": [-665, -467, -271, -99], "900 K": [-716, -517, -321, -137]}, "second": {"300 K": [-588, -390, -198, -56], "600 K": [-672, -474, -278, -105], "900 K": [-722, -524, -327, -141]}, "third": {"300 K": [-595, -397, -209, -71], "600 K": [-690, -492, -296, -122], "900 K": [-740, -541, -344, -157]}}, "conductivity_over_relaxation_time_1e18_per_ohm_m_s": {"300 K": [0.02, 0.2, 2.0, 15], "600 K": [0.016, 0.16, 1.6, 12], "900 K": [0.013, 0.13, 1.2, 10]}, "conductivity_over_relaxation_time_by_axis_1e18_per_ohm_m_s": {"best conducting": {"300 K": [0.036, 0.36, 3.5, 24], "600 K": [0.028, 0.28, 2.7, 20], "900 K": [0.021, 0.21, 2.0, 16]}, "second": {"300 K": [0.016, 0.16, 1.6, 12], "600 K": [0.013, 0.13, 1.3, 9.7], "900 K": [0.01, 0.1, 0.99, 8.0]}, "third": {"300 K": [0.0091, 0.091, 0.89, 8.3], "600 K": [0.0082, 0.082, 0.81, 7.1], "900 K": [0.0069, 0.069, 0.68, 6.0]}}, "fermi_level_above_the_conduction_band_bottom_eV": {"300 K": [-0.11, -0.05, 0.01, 0.15], "600 K": [-0.29, -0.17, -0.04, 0.12], "900 K": [-0.49, -0.31, -0.13, 0.09]}, "conductivity_mass_in_electron_masses": {"300 K": [1.4, 1.4, 1.4, 1.9], "600 K": [1.7, 1.7, 1.8, 2.3], "900 K": [2.2, 2.2, 2.3, 2.8]}, "seebeck_mass_in_electron_masses": {"300 K": [2.1, 2.1, 2.0, 1.9], "600 K": [2.0, 2.0, 2.0, 1.9], "900 K": [2.0, 2.0, 1.9, 1.9]}, "highest_power_factor_over_relaxation_time_1e10_W_per_m_K2_s": {"300 K": 8.1, "600 K": 16, "900 K": 21}, "doping_at_that_power_factor_per_cm3": {"300 K": 2e+20, "600 K": 4e+20, "900 K": 6e+20}, "seebeck_coefficient_at_that_power_factor_microvolt_per_K": {"300 K": -159, "600 K": -167, "900 K": -179}, "gap_of_these_bands_eV": 2.26}, "ground_state": {"method": "r²SCAN", "program": "dft", "energy_above_hull_meV_per_atom": 35, "magnetic_order": "none"}, "notes_on_the_results": {"notes": ["The bands have a gap of 2.26 eV, against a gap of 2.28 eV without spin–orbit coupling.", "Within 0.3 eV of their bottom, the conduction bands have minima at a point near k = (0, 0.7, 0) (2 valleys), at a point near k = (0.3, 0, −0.37) (2 valleys, 0.19 eV higher) and at a point near k = (0.2, 0, −0.4) (2 valleys, 0.28 eV higher). Here k is in the reciprocal axes of the conventional cell. Valleys with a barrier of under 15 meV between them count as one."]}, "run_times": {"this_property": ["r²SCAN+SOC single point with band energies, 3 runs (20 atoms, 32 k-points): from 17 s (bands at 40 k-points) to 57 s (bands at 177 k-points) on 16 vCPUs, summing to 2.2 min.", "BoltzTraP2, band interpolation and Boltzmann transport (20 atoms, 15 bands, 282 irreducible k-points): 6 s on 4 vCPUs (Intel Xeon).", "BoltzTraP2, band interpolation and search for valleys (20 atoms, 15 bands, 282 irreducible k-points): 2 s on 4 vCPUs (Intel Xeon).", "Together these used 35 vCPU-minutes."]}}